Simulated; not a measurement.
{"formula": "Ti2Fe3Ge", "space_group": "P6_3/mmc", "property": "electric field gradients and quadrupole couplings", "method": {"name": "r²SCAN", "program": "dft", "known_error": "In our tests on 74 crystals, none a known magnet or with a U, 83 quadrupole couplings lay typically 10% from the measured ones, but small ones can be far off, and in four salts with nearly degenerate d orbitals Fe's Mössbauer splittings were mostly 1.6 to 3 times too large."}, "notes": ["The gradients are for atoms at rest. Vzz is the tensor's principal value of largest size. A coupling is the size of eQVzz/h, for the isotope's tabulated quadrupole moment Q (Stone, IAEA, INDC(NDS)-0833, 2021).", "The gradients are those of the magnetic state, whose order, uneven filling of the orbitals or slight distortion can give a site a gradient or an asymmetry that the structure's symmetry forbids. Where it makes a site's atoms differ, the largest is given. An NQR line leaves out the hyperfine field of that order, which would split it.", "The remaining notes are on the crystal's structure and ground state.", "r²SCAN can give a metal moments that are too large, or that the real one lacks, and can choose the wrong order."], "caution": "Some of these results are doubtful; see the notes after them.", "structure": {"cell": {"a": 4.824, "c": 7.982}, "sites": [["Ti", "4f", "1/3", "2/3", 0.0643], ["Fe", "6h", 0.8281, 0.6562, 0.25], ["Ge", "2a", 0, 0, 0]], "relaxed_in": "r²SCAN", "starting_structure": "a calculated one from the Alexandria database"}, "values": {"sites": {"Ti": {"Vzz_1e21_V_per_m2": -1.66, "asymmetry": 0.0, "Vzz_axis": "along c (towards a neighbouring Ti)", "isotope": "49Ti", "quadrupole_coupling_size_MHz": 9.91, "highest_NQR_line_MHz": 2.12}, "Fe": {"Vzz_1e21_V_per_m2": -5.56, "asymmetry": 0.3}, "Ge": {"Vzz_1e21_V_per_m2": -6.01, "asymmetry": 0.0, "isotope": "73Ge", "quadrupole_coupling_size_MHz": 28.5, "highest_NQR_line_MHz": 4.75}}}, "ground_state": {"method": "r²SCAN", "program": "dft", "energy_above_hull_meV_per_atom": 0, "magnetic_order": "ferrimagnetic"}, "notes_on_the_results": {"notes": ["At Fe and Ge, a coarser mesh of k-points may change the gradient by up to a quarter, or by 0.04 × 10²¹ V/m² where it is small."]}, "run_times": {"this_property": ["r²SCAN single point with electric field gradients, 2 runs (12 atoms, spin-polarised): 24 s (700 k-points) and 37 s (1,352 k-points) on 16 vCPUs (AMD EPYC)."]}}